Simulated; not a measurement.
{"formula": "HfCo6P4", "space_group": "P-6m2", "property": "orbital make-up of the electronic states", "method": {"name": "r²SCAN, with Löwdin's projections of the states", "program": "our DFT code", "known_error": "In our tests on 61 crystals, our DFT code and VASP agreed within 0.05 eV on a centre and 1 point on a share nine times in ten, but another choice of orbitals often changes a share by 10 to 60% of itself, and typically moves a centre by 0.1 eV, or by 0.3 for an early metal's d and 0.7 for a metal's p."}, "notes": ["Our DFT code projects the states on free atoms' orbitals, made orthogonal by Löwdin's method, and our own script averages over energy, so counts and shares are approximate.", "A shell's centre is the mean energy of the middle 80% of its filled states, over all its element's atoms, and its marks are the means around their 10% and 90% points. Its count includes its share of the bonds, so a formally empty shell has one too.", "Energies are from the Fermi level, and states are counted down to −12 eV, or −17 for Hf 5d and P 3p. A shell may have gaps between its marks, so its centre is a mean and needn't be a level. Weight in a distant band can pull a mark far out, and the centre too.", "Densities of states are of both spins, and are converged to about 5%, except beside narrow peaks and in dips. Those at the Fermi level are averaged over about 0.1 eV, so beside a steep edge they take in its tail.", "The rest of the states lies in shells that aren't named, such as most elements' outer s, or in no orbital, as between the atoms. Most metals' empty p shells aren't projected on, so their neighbours' counts and shares take in part of that weight.", "These states are calculated without spin–orbit coupling, which would split Hf 5d.", "The remaining notes are on the crystal's structure and ground state.", "r²SCAN puts the magnetic metals Cr, Fe and Co too low in energy beside many of their compounds, so one that has been made can seem unstable, most of all where that element is among its competing phases.", "r²SCAN can give a metal moments that are too large, or that the real one lacks, and can choose the wrong order."], "values": {"filled_shells": {"Hf 5d": {"electrons_per_atom": 3.2, "centre_eV": -4.08, "lower_mark_eV": null, "upper_mark_eV": -1.0}, "Co 3d": {"electrons_per_atom": 7.9, "centre_eV": -2.6, "lower_mark_eV": -5.2, "upper_mark_eV": -1.1}, "P 3p": {"electrons_per_atom": 3.7, "centre_eV": -5.92, "lower_mark_eV": -8.2, "upper_mark_eV": -2.7}}, "states_at_the_fermi_level_per_eV_per_atom": 0.29, "mean_states_per_eV_per_atom_in_ranges_from_the_fermi_level": {"−1.5 to 0 eV": 0.71, "−0.3 to 0 eV": 0.26, "0 to 0.3 eV": 0.51, "0 to 1.5 eV": 0.62}, "shares_at_the_fermi_level_percent": {"Co 3d": 72, "P 3p": 14, "Hf 5d": 10, "the rest": 4}, "states_at_the_fermi_level_per_eV_per_atom_of_its_element": {"Hf 5d": 0.32, "Co 3d": 0.38, "P 3p": 0.11}}, "structure": {"cell": {"a": 6.46, "c": 3.451}, "sites": [["Hf", "1a", 0, 0, 0], ["Co", "3j", 0.5337, 0.4663, 0], ["Co", "3k", 0.1993, 0.8007, 0.5], ["P", "1c", "1/3", "2/3", 0], ["P", "3k", 0.812, 0.188, 0.5]], "relaxed_in": "r²SCAN", "starting_structure": "a calculated one, made by putting other elements into a structure from the Materials Project or the Crystallography Open Database and relaxing it with the learned potential PET-OMat"}, "ground_state": {"method": "r²SCAN", "program": "our DFT code", "energy_above_hull_meV_per_atom": 41, "magnetic_order": "ferromagnetic"}, "notes_on_the_results": {"notes": ["Part of Hf 5d lies far down, among the s bands, which pull its lower mark down to −10.0 eV, so that isn't given as a value.", "Within 1.5 eV of the Fermi level the density of states, per eV and atom and averaged over about 0.1 eV, is highest (1.62) at −1.35 eV. It stays above half of that from −2.68 to −1.02 eV, which reaches beyond those 1.5 eV. Within 1.5 eV of the Fermi level it is lowest (0.23) at −0.15 eV."]}, "run_times": {"this_property": ["Our DFT code, r²SCAN single point with density of states (11 atoms, 490 k-points, 2,736-point k-mesh for the density of states, spin-polarised): 78 s on 16 vCPUs (AMD EPYC)."]}}